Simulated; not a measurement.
{"formula": "Na2ThUN4", "space_group": "P2/m", "property": "spin–orbit splittings at the band edges", "method": {"name": "r²SCAN with spin–orbit coupling", "program": "dft", "known_error": "In our tests on 11 semiconductors with no atom heavier than tellurium, r²SCAN's split-off energies were typically 5% under the measured ones (in Carrier and Wei, arXiv:cond-mat/0403409), while its gaps are usually too narrow, and its spin splittings have had only one test against measurement (Sakano et al., arXiv:1205.3005)."}, "notes": ["The bands, and so the gap, were made self-consistent with spin–orbit coupling, with no atom moved.", "The crystal has an inversion, which with time reversal keeps every level twofold, so no band's spins are split.", "Coordinates of k are in the reciprocal axes of the conventional cell.", "The remaining notes are on the crystal's structure and ground state.", "In our tests against measurement, r²SCAN bound U₂N₃ too strongly, by 0.12 to 0.15 eV per atom, though it had UN's formation energy right.", "The gap in r²SCAN is typically 20 to 30% too narrow, by our tests.", "With spin–orbit coupling a gap in r²SCAN is usually too narrow, so it needn't be nearer the real one than the gap without."], "structure": {"cell": {"a": 5.995, "b": 3.605, "c": 6.207, "beta": 110.2}, "sites": [["Na", "1a", 0, 0, 0], ["Na", "1f", 0, 0.5, 0.5], ["Th", "1e", 0.5, 0.5, 0], ["U", "1g", 0.5, 0, 0.5], ["N", "2m", 0.3174, 0, 0.7366], ["N", "2n", 0.3122, 0.5, 0.2887]], "relaxed_in": "r²SCAN", "starting_structure": "a calculated one from the Alexandria database"}, "values": {"r²SCAN_gap_without_the_coupling_eV": 1.36, "r²SCAN_gap_with_the_coupling_eV": 1.01, "valence_top_at": "zone-boundary point k = (0.5, 0, 0)", "conduction_bottom_at": "zone-boundary point k = (0.5, 0, −0.5)", "valence_spin_splitting_meV": 0, "valence_spin_splitting_coefficient_α_eV_Å": 0, "conduction_spin_splitting_meV": 0, "conduction_spin_splitting_coefficient_α_eV_Å": 0}, "ground_state": {"method": "r²SCAN", "program": "dft", "energy_above_hull_meV_per_atom": 0, "magnetic_order": "none"}, "notes_on_the_results": {"notes": ["Without the coupling, neither edge is a threefold level that lies clear of the other bands, so no split-off energy is given."]}, "run_times": {"this_property": ["r²SCAN+SOC single point with band energies (8 atoms, 80 k-points, with a search for the band edges over many further k-points): 7 s on 16 vCPUs (AMD EPYC)."]}}